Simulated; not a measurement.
{"formula": "Nb2V3Mo6", "space_group": "C2/m", "property": "Bader charges", "method": {"name": "r²SCAN, with Bader's analysis of the density", "program": "our DFT code", "known_error": "In our tests on over 100 crystals, our DFT code's and VASP's mean charges of an element differed by 0.01 e in the median, and by about 0.3 e at most, in perchlorates, where our DFT code's match a calculation with all the electrons."}, "notes": ["Sites are numbered by element in the order of the structure's list, and are given only where an element's atoms differ by 0.05 e or more.", "A Bader charge is not an oxidation state: in a salt it's usually smaller, and in an alloy it also counts how the atoms share the space.", "Our own script averages the atoms' charges, and gives any maximum of the density on a bond between two like atoms of a non-metal or metalloid to those atoms.", "Electrons between the atoms, as in an electride, count as an atom's unless the density has a maximum there."], "values": {"mean_charges_e": {"Nb": 0.2, "V": 0.56, "Mo": -0.35}, "charges_of_unlike_sites_e": {"V1": 0.36, "V2": 0.66, "Mo1": -0.42, "Mo2": -0.33, "Mo3": -0.29}, "mean_basin_volumes_Å3": {"Nb": 15.9, "V": 11.7, "Mo": 17.0}}, "structure": {"cell": {"a": 28.148, "b": 4.393, "c": 2.738, "beta": 93.75}, "sites": [["Nb", "4i", 0.4533, 0, 0.6349], ["V", "2a", 0, 0, 0], ["V", "4i", 0.1835, 0, 0.453], ["Mo", "4i", 0.0942, 0, 0.7275], ["Mo", "4i", 0.272, 0, 0.1807], ["Mo", "4i", 0.3603, 0, 0.9153]], "relaxed_in": "r²SCAN", "starting_structure": "a calculated one from the Alexandria database"}, "ground_state": {"method": "r²SCAN", "program": "our DFT code", "energy_above_hull_meV_per_atom": 60, "magnetic_order": "none"}, "run_times": {"this_property": ["Our DFT code, r²SCAN single point with Bader charges (11 atoms, 540 k-points): 35 s on 16 vCPUs (AMD EPYC)."]}}